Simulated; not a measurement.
{"formula": "NaBr", "space_group": "Fm-3m", "property": "an insulator's onset of absorption, refractive index and limiting solar efficiency", "method": {"name": "an absorption spectrum, starting from the crystal as relaxed in r²SCAN+rVV10", "program": "dft", "settings": {"gap": "G0W0", "wavelength": 589, "thickness": 500}, "run_in": "r²SCAN+rVV10", "by_quantity": ["optical gap: r²SCAN+rVV10 with independent particles and G₀W₀'s gap, where absorption reaches 1 per μm", "band gap: G₀W₀ from r²SCAN", "birefringence: r²SCAN+rVV10 with independent particles and G₀W₀'s gap, at 589 nm; in size", "birefringence: r²SCAN+rVV10 with independent particles and G₀W₀'s gap, at long wavelengths; in size", "electronic permittivity: r²SCAN+rVV10 with independent particles and G₀W₀'s gap", "refractive index: r²SCAN+rVV10 with independent particles and G₀W₀'s gap, at 589 nm", "refractive index: r²SCAN+rVV10 with independent particles and G₀W₀'s gap, at long wavelengths"], "in_general": "Direct transitions are summed as independent particles, usually on r²SCAN's bands, and all are moved by one shift, to the chosen method's least direct gap. Excitons, local fields, phonons and spin–orbit coupling are left out. Abbe numbers are typically a quarter too high, and absorption near the edge is often only half the measured. The DFT code gives the shifted dielectric function and the gap's transitions, from few k-points, since it interpolates by k·p theory. Our own scripts work out the absorption, indices, Kane energy and a film's limiting efficiency under NREL's ASTM G173 spectrum.", "caveats": ["A shift to G₀W₀'s gap, with no excitons to draw the absorption back down, tends to make the index and its dispersion too low, most where the gap is wide."]}, "notes": ["A shift to G₀W₀'s gap, with no excitons to draw the absorption back down, tends to make the index and its dispersion too low, most where the gap is wide. Our tests of the index and the Abbe number were with HSE06's gap."], "structure": {"cell": {"a": 5.897}, "sites": [["Na", "4a", 0, 0, 0], ["Br", "4b", 0.5, 0.5, 0.5]], "relaxed_in": "r²SCAN+rVV10", "starting_structure": "a measured one from the Crystallography Open Database"}, "values": {"photon_energy_at_which_absorption_reaches_1_per_μm_in_eV": 7.31, "height_of_the_onset_of_absorption_above_the_band_gap_in_eV": 0.0, "Kane_energy_of_the_transition_across_the_least_direct_gap_in_eV": 10.63, "spread_of_the_onset_of_absorption_between_polarisations_in_eV": 0, "absorption_coefficient_at_589_nm_in_per_μm": 0, "limiting_solar_efficiency_of_a_film_500_nm_thick_in_%": 0, "refractive_index_at_589_nm": 1.62, "refractive_index_at_589_nm_if_that_lies_below_the_direct_gap": 1.62, "long-wave_refractive_index_by_independent_particles": 1.61, "electronic_permittivity_by_independent_particles": 2.58, "birefringence_at_589_nm": 0, "birefringence_at_589_nm_if_that_lies_below_the_direct_gap": 0, "long-wave_birefringence_by_independent_particles": 0, "Abbe_number": 55.2, "band_gap_by_G₀W₀_to_which_the_spectrum_is_moved_in_eV": 7.3}, "notes_on_the_results": {"notes": ["Optical spectrum by independent particles, in the DFT code with r²SCAN+rVV10, without excitons, local fields, phonons or spin–orbit coupling. Every transition is moved up by 2.31 eV, which makes the least direct gap the same as in G₀W₀ from r²SCAN, 7.30 eV. That is also its band gap.", "The transition across r²SCAN+rVV10's least direct gap, at Γ, is allowed: its Kane energy 2|p|²/m is 10.63 eV, as a mean over polarisations. That is summed over the 3 transitions within about 0.03 eV of the lowest.", "Averaged over polarisations, absorption reaches 1 per μm (10⁴ cm⁻¹) at 7.31 eV, which is at the band gap of 7.30 eV, and 10 per μm at 7.75 eV. At 589 nm (2.10 eV) there is none.", "Up to 14 eV, the mean ε₂ has peaks of 6.5 at 10.6 eV and 5.2 at 12.6 eV.", "With the ions held, the mean permittivity is 2.58 in the static limit, for a long-wave index of 1.61. At 589 nm the refractive index is 1.62. The index rises by 0.0113 from 656 to 486 nm, for an Abbe number of 55.2.", "So wide a gap takes little sunlight: a film 500 nm thick would have a limiting efficiency of 0.0%."]}, "run_times": {"this_calculation": ["G₀W₀@r²SCAN quasiparticle energies with their ground state, 6 runs (2 atoms): from 2 s (2×2×2 k-mesh, 124 bands, 100 eV screening cutoff) to 3.5 min (2×2×2 k-mesh, 1,724 bands, 600 eV screening cutoff) on 4 vCPUs (Intel Xeon), summing to 6.7 min.", "r²SCAN+rVV10 single point with independent-particle optics, 2 runs (2 atoms, 7×7×7 k-mesh): 3 s (1 k-point for the optics, 7 empty bands) and 4 s (11 empty bands) on 4 vCPUs (Intel Xeon).", "Together these used 27 vCPU-minutes."]}}